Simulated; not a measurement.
{"fragment": "N2H4", "formula": "H4N2", "covered_by": "F*, 10 in the cell, or 9.9 a nm²", "face": "Rh(111)", "about": "Part of a network of reactions for the thermal atomic layer deposition of Rh on itself. The slab was cut from the crystal at rev-vdW-DF2's lattice (a = 3.811 Å), and is 6.6 Å thick, with its lowest 50% of atoms held. In rev-vdW-DF2's tests of this slab with Cl, CO and an adatom, a finer k-mesh than the energies' moved an energy of adsorption by up to 0.01 eV (0.6%), a wider cell (where the site was the same) by 0.04 eV (2.1%), and more held layers by 0.06 eV (3.0%), where the percentages are of those energies' mean size. The clean slab has no moment in rev-vdW-DF2, but r²SCAN+rVV10 has a magnetic state that is 3 meV an atom lower, which isn't used.", "method": "Plane-wave PAW DFT in our DFT code. rev-vdW-DF2 made the structures and vibrations, from starts that learned potentials proposed, and r²SCAN+rVV10, optB88-vdW and RPBE are single points on those structures. optB88-vdW is close kin to rev-vdW-DF2, so their agreement shows little. RPBE has no dispersion, so it binds large fragments too weakly, to the slab and to each other. A star marks what is adsorbed. Energies are electronic, with no zero-point energy unless they say so. PET-MAD ran with D3 dispersion. The slab is Rh64, with its lowest 32 atoms held, in a cell of 1.01 nm² by 22.5 Å, with a dipole correction. Its k-mesh is 2×2 shifted for structures and 3×3 shifted for energies, which are extrapolated from a Gaussian smearing of 0.2 eV. Each energy had a search for lower electronic states. rev-vdW-DF2's also tested for a magnet, and the other methods have spin only where it found one. In a bond or a structure the slab's atoms are marked (s) and the layer's (l), and z is from the slab's highest atom under the layer alone. Atoms count as bonded within 1.22 times the sum of their covalent radii plus 0.1 Å, and hollows of different stacking aren't told apart. Wavenumbers are with the slab held still, so by the reduced mass the stretch of a bond to one of its atoms is too low, by up to about half where that atom is much the lighter. The layer is held still too, so the stretch of a heavy atom's bond to one of its light atoms can be several times too low. The layer's copies are spectators, and whatever the equation names is added to them. Every structure has that same count, which stay whole on the slab but are arranged anew, and its energy is taken against the layer alone, as its own search arranged it, which needn't be the lowest way. What is added can squeeze the spectators into the rest of a small cell, which can cost more than on a wide face at this coverage. Only a metal atom that is added, bare or in a complex, may bond to spectators, and not if one of its ligands is their like. Any other bond to one counts as another species, and so as another step. Whether such a layer would form, or last at a process's temperature, isn't tested here.", "the_layer_alone_in_rev-vdW-DF2": {"copies_by_their_bonds": {"F to 2 Rh": 4, "F to 1 Rh": 3, "F to 3 Rh": 3}}, "known_errors": ["Against 9 binding energies of H, O and small molecules on Ru, Rh and Ir, derived from measurements, the mean absolute error was 0.33 eV (29% of the mean size) in rev-vdW-DF2, 0.49 (43%) in r²SCAN+rVV10, 0.33 (29%) in optB88-vdW and 0.29 (25%) in RPBE. In rev-vdW-DF2, all of them were too strong. RPBE's error is mostly that of NH₃ and two alkanes, which it binds too weakly or not at all. In rev-vdW-DF2, 7 differences between them of over 0.2 eV (0.61 on average) were 25% off, and 100% had the right sign. So rev-vdW-DF2 missed our pass mark (0.2 eV and 25%, with differences under 50% off and 85% right in sign). Trends between faces are barely tested. No measured case had a halogen, a precursor or a large ligand, or was on Mo or a compound.", "That check is of clean faces. Among spectators only two values were checked, water's binding among O on Ru and CO's barrier to burning among O on Rh (with 0.44 of a layer, against the measured 0.5), and the mean absolute error was 0.18 eV (20% of the mean size) in rev-vdW-DF2, 0.33 (37%) in r²SCAN+rVV10, 0.18 (21%) in optB88-vdW and 0.27 (30%) in RPBE. These are too few for a pass.", "A lower arrangement may exist. A fragment that is no step's reactant has seldom had such a start.", "Of 161 random states and tops on covered faces, a search twice as long from another seed found one lower by over 0.1 eV for 29 (18%), by 1.12 eV at most, and only a higher one for 25. It found one for 1 of the 2 that had none.", "In 14 random cases with no spin in the narrower cells, VASP's r²SCAN+rVV10 gave the saddles' heights over their two ends within 0.008 eV of this program's on average (1.0% of their mean size), and 0.04 eV at worst."], "search": "The learned potential PET-MAD relaxed 72 starts, and then 32 changes to the lowest. Another learned potential relaxed the lowest again. DFT relaxed 4 of the proposed structures.", "reaction": "N2H4(g) → N2H4*", "its_energy_eV": {"covered": {"rev-vdW-DF2": -3.67, "r²SCAN+rVV10": -3.91, "optB88-vdW": -3.68, "RPBE": -2.45, "range": "1.46 eV, 43% of their mean size (0.24 eV without RPBE)", "signs": "agree"}, "clean": {"rev-vdW-DF2": -1.56, "r²SCAN+rVV10": -1.76, "optB88-vdW": -1.52, "RPBE": -0.6}}, "rise_from_the_clean_face_eV": {"rev-vdW-DF2": -2.1, "r²SCAN+rVV10": -2.15, "optB88-vdW": -2.16, "RPBE": -1.85, "range": "0.31 eV, 15% of their mean size (0.06 eV without RPBE)", "signs": "agree"}, "in_rev-vdW-DF2": {"bonded": "N to 1 Rh (×2)", "bonded_on_the_clean_face": "N to 1 Rh (×2)", "bonds_to_the_slab_Å": {"N1–Rh(s)": [2.11], "N4–Rh(s)": [2.1]}, "own_bonds_Å": {"N1–H2": 1.03, "N1–H3": 1.04, "N1–N4": 1.45, "N4–H5": 1.03, "N4–H6": 1.04}, "bader_charge_e": 0.61, "bader_charges_e": {"N1": -0.66, "H2": 0.47, "H3": 0.49, "N4": -0.66, "H5": 0.47, "H6": 0.49}, "work_function_eV": {"the_layer_alone": 7.8, "with_it": 6.73}, "wavenumbers_cm-1": "203 241 252 390 510 719 751 919 1090 1117 1143 1322 1456 1485 3171 3176 3322 3333", "to_the_nearest_spectators_Å": ["H6–F(l) 2.02", "H3–F(l) 2.02", "H6–F(l) 2.05"], "structure_Å": "N1 0.00 0.00 2.00; H2 -0.57 -0.72 2.47; H3 0.96 0.12 2.39; N4 -0.72 1.25 2.00; H5 -1.63 1.13 2.46; H6 -0.14 2.02 2.39; Rh(s) 0.24 -0.53 -0.02; Rh(s) -1.05 1.71 -0.03; F(l) 0.01 3.98 1.91; F(l) 2.72 -0.73 1.90; F(l) 1.84 1.89 1.90"}, "run_times": ["a search for a fragment's layers with the learned potential PET-MAD (88 atoms): 1,709 s on 16 vCPUs (AMD EPYC).", "anneals by molecular dynamics, and relaxations with a learned potential, and not DFT (74 atoms): 104 s on one shared H100.", "relaxations with a learned potential, and not DFT, 2 runs (74 to 80 atoms): 1 s each on one shared H100.", "rev-vdW-DF2 relaxation of a slab in our DFT code, 8 runs (74 to 80 atoms): 43 to 80 s each on 16 vCPUs (AMD EPYC).", "rev-vdW-DF2 single point on a slab in our DFT code, with a search for lower electronic states, 3 runs (74 to 80 atoms): 16 to 287 s each on 16 vCPUs (AMD EPYC).", "a search for a fragment's poses with the learned potential PET-MAD (70 atoms): 148 s on 16 vCPUs (AMD EPYC).", "a search for a fragment's poses among spectators with the learned potential PET-MAD (80 atoms): 384 s on 16 vCPUs (AMD EPYC).", "r²SCAN+rVV10 single point on a slab in our DFT code, with a search for lower electronic states, 2 runs (74 to 80 atoms): 117 to 177 s each on 16 vCPUs (AMD EPYC).", "optB88-vdW single point on a slab in our DFT code, with a search for lower electronic states, 2 runs (74 to 80 atoms): 38 to 51 s each on 16 vCPUs (AMD EPYC).", "RPBE single point on a slab in our DFT code, with a search for lower electronic states, 2 runs (74 to 80 atoms): 30 to 34 s each on 16 vCPUs (AMD EPYC).", "rev-vdW-DF2 force constants of an adsorbate by finite differences in our DFT code (80 atoms): 832 s on 16 vCPUs (Intel Xeon)."]}